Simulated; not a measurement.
{"material": "amorphous SiO₂/largely crystalline HfO₂ with an oxide layer of 75% Be and 25% Ti", "family": "dipole layers between amorphous silica and largely crystalline hafnia", "design": {"dopant": "Ti", "codopant": "Be", "share": 75}, "added_cations_1e14_per_cm2": {"Be": 5.44, "Ti": 1.81}, "method": "Learned potentials made this structure. NEP89 quenched the two films, and PET-MAD relaxed them, and then, with every mass set to 25 u, melted the middle of the stack at 5000 K, held it at 3200 K for 4.5 ps, cooled it to 1400 K in 9 ps and then to 100 K, and relaxed it. r²SCAN at 500 eV (PAW, Γ point, dipole correction) then relaxed it for up to 12 steps, towards 0.12 eV/Å. Atoms tagged 0 stayed where the potentials put them, and those tagged 2 moved as one body. The undoped stacks' and crystalline oxides' values were calculated beforehand in the DFT code, with the same PAW files. A threshold shift is the vacuum step of a blank, which is the same stack with a layer of HfO₂, less this stack's.", "check_against_measurements": "This method missed its check: for six elements, differences between mean shifts were 0.32 V off, where 0.25 was allowed and predicting no change gives 0.44. That supports a large change's direction, and not its size. The other quantities are unchecked. No measured shift was compared for Be. Measured with Ti alone, in other stacks: about +0.25 V for 1 nm of its oxide (Maeng et al., Applied Physics Letters 96, 082905, 2010).", "limits": "There is no silicon channel, gate metal or fixed charge, and the layer was put at the interface by hand. The potentials have no explicit long-range electrostatics. PET-MAD's energies favour large dipoles more than r²SCAN's do, so it probably exaggerates differences between layers. The slab's free faces can set its gap. The melt's height is fixed by an assumed volume for each oxide, which the added thickness mostly repeats.", "note": "This is one small glass. Its step scatters from glass to glass by 0.6 to 1.2 V, depending on the layer, so only the mean of many is a prediction. A state's shares are as the DFT code divides it among the atoms, and another division would give other shares.", "zero_of_the_shifts": "The blank only adds HfO₂ to HfO₂, which should shift nothing, yet its vacuum step lies 0.26 ± 0.05 V from that of the stack with no layer, for an unknown cause. So the zero of these shifts is unsure by about that much, and those from the blank were mostly more negative than the measured ones.", "threshold_shift_of_all_cells_V": {"mean": 0.125, "standard_error": 0.074, "cells": 128, "mean_from_the_stack_with_no_layer": 0.389}, "r2SCAN": {"vacuum_step_hafnia_less_silica_eV": -1.229, "slab_gap_eV": 3.514, "highest_filled_state_shares": {"O": 0.95, "Si": 0.0, "Hf": 0.03, "Be": 0.02, "Ti": 0.0}, "lowest_empty_state_shares": {"O": 0.2, "Si": 0.02, "Hf": 0.01, "Be": 0.0, "Ti": 0.77}, "threshold_shift_V": -0.185, "largest_force_left_eV_per_angstrom": 1.046, "dopants": {"Be": {"effective_coordination_number": 3.09, "oxygen_bond_angstrom": 1.586, "share_of_its_oxygens_on_Si": 0.41, "share_of_its_oxygens_on_Hf": 0.65}, "Ti": {"effective_coordination_number": 3.9, "oxygen_bond_angstrom": 1.832, "share_of_its_oxygens_on_Si": 0.43, "share_of_its_oxygens_on_Hf": 0.43}}, "Si_O_Si_bridges": 41, "oxygens_on_one_Si": 14, "O_O_bonds": 0}, "structure_from_the_learned_potentials": {"cell_angstrom": [10.5, 10.5, 28.0], "elements": "O O O O O Si Si O Si Si Si O Si Si O O O Si O Si Si O O Si Si Si O O O O O Si O O O O O O O O Si O O O Si O O O O O O O O Si O O O Si Si O Si Si Si O Si O Si O O O O O Hf O O O Hf O Hf O O O O O O O Hf O O O Hf Hf O O O O Hf O O O O O O Hf Hf O Hf O Hf O O Hf O O Hf Hf O O Hf O Hf O Hf O Hf O Hf O O Hf O Hf O O Hf O O O O O O O Hf Hf O Be Be O O Be O O O Be Ti O O Ti Be O Be O", "tags": "101011000000111100101101001100010011001110100001010111001011010010110110211222221212112212212221212111111112222111222112211211122212121221211211111111111111111111", "positions_angstrom": [[8.721, 7.551, 10.89], [6.463, 9.793, 5.361], [8.386, 5.382, 12.461], [7.145, 3.904, 5.742], [5.33, 4.509, 16.742], [9.154, 0.872, 9.065], [5.062, 9.721, 6.199], [4.737, 3.018, 6.285], [2.286, 0.317, 6.279], [1.471, 7.931, 7.548], [6.609, 5.971, 8.634], [3.157, 4.156, 8.015], [1.883, 7.112, 10.502], [8.333, 5.974, 10.946], [1.386, 7.934, 9.197], [5.145, 8.584, 15.027], [5.326, 6.929, 8.26], [5.747, 4.28, 6.477], [3.31, 3.859, 13.468], [3.699, 2.698, 7.475], [8.228, 9.107, 10.788], [4.788, 2.734, 11.414], [3.79, 0.089, 5.643], [5.502, 5.774, 17.76], [8.681, 3.822, 6.31], [6.807, 9.943, 8.629], [9.355, 9.984, 9.919], [1.088, 9.701, 12.367], [4.597, 8.189, 6.09], [6.177, 4.528, 8.028], [0.676, 4.201, 8.654], [3.815, 2.018, 10.298], [8.748, 3.639, 7.93], [8.982, 10.395, 5.422], [7.646, 3.385, 14.927], [6.879, 5.846, 10.214], [1.889, 9.407, 6.991], [8.011, 6.479, 7.914], [9.665, 2.231, 9.841], [7.521, 0.91, 8.874], [2.144, 4.252, 9.273], [4.516, 2.015, 8.694], [9.603, 0.525, 14.055], [9.978, 0.842, 7.638], [9.97, 1.032, 6.022], [5.452, 10.163, 7.738], [8.366, 7.775, 5.599], [2.474, 2.935, 10.172], [2.732, 6.909, 7.296], [9.529, 8.429, 13.571], [0.962, 0.732, 5.415], [0.791, 7.199, 11.721], [3.251, 0.629, 11.102], [0.579, 8.221, 12.975], [9.45, 2.54, 5.663], [2.49, 1.681, 7.152], [3.286, 7.663, 11.119], [7.912, 9.303, 5.94], [3.994, 7.693, 12.568], [6.79, 9.094, 9.975], [9.066, 6.73, 6.654], [4.788, 3.366, 12.927], [4.341, 6.862, 6.95], [4.889, 5.607, 6.045], [2.541, 10.498, 12.462], [9.337, 5.275, 5.972], [9.721, 3.739, 9.198], [5.569, 7.674, 12.587], [0.046, 7.358, 6.984], [2.243, 5.573, 10.169], [9.333, 4.946, 10.191], [7.828, 9.237, 7.574], [9.712, 9.451, 21.099], [9.376, 2.416, 19.084], [3.808, 2.612, 18.962], [0.324, 0.702, 20.819], [7.043, 7.701, 22.19], [5.892, 2.451, 22.629], [4.452, 2.45, 21.109], [3.084, 9.443, 22.571], [7.65, 8.239, 16.468], [0.64, 5.952, 22.635], [9.568, 6.056, 18.843], [5.892, 5.955, 22.629], [5.106, 0.945, 17.372], [1.529, 1.24, 17.759], [7.044, 4.202, 22.195], [3.082, 5.946, 22.583], [4.448, 9.465, 19.081], [0.325, 4.2, 20.822], [9.709, 2.452, 21.102], [2.924, 8.471, 15.225], [3.047, 0.7, 20.624], [5.572, 4.2, 20.813], [3.083, 2.442, 22.588], [1.265, 7.695, 14.305], [9.71, 5.952, 21.098], [7.302, 2.653, 17.643], [0.64, 2.449, 22.639], [7.168, 6.761, 14.488], [2.298, 7.225, 16.793], [5.904, 4.517, 13.11], [9.554, 9.459, 18.959], [1.554, 3.002, 16.684], [8.599, 4.178, 18.416], [4.253, 5.704, 18.919], [0.508, 9.881, 17.388], [5.574, 7.698, 20.804], [4.455, 5.948, 21.108], [3.05, 7.688, 20.623], [8.331, 2.455, 22.567], [8.42, 7.838, 18.368], [1.334, 9.98, 15.525], [9.463, 5.924, 15.342], [1.792, 7.697, 22.208], [1.79, 4.196, 22.215], [8.3, 4.201, 20.61], [3.652, 9.489, 16.831], [5.598, 2.506, 16.194], [8.3, 0.706, 20.61], [7.041, 0.702, 22.192], [7.072, 5.785, 18.267], [3.35, 0.664, 18.466], [8.331, 9.452, 22.56], [3.36, 7.88, 18.432], [1.878, 9.306, 18.676], [8.767, 1.712, 15.391], [3.047, 4.189, 20.631], [0.641, 9.449, 22.636], [4.457, 9.448, 21.101], [5.167, 7.363, 17.406], [1.792, 0.698, 22.21], [9.352, 0.619, 17.02], [0.328, 7.702, 20.814], [8.05, 0.864, 18.51], [5.892, 9.451, 22.622], [8.332, 5.955, 22.562], [0.357, 2.121, 15.331], [8.302, 7.699, 20.607], [7.058, 9.578, 18.433], [3.425, 9.236, 13.143], [5.57, 0.702, 20.807], [0.637, 5.87, 16.714], [5.809, 9.508, 16.735], [7.995, 9.88, 12.151], [3.122, 4.125, 19.003], [8.996, 9.917, 13.226], [1.719, 4.903, 15.337], [4.988, 2.216, 14.099], [3.301, 2.269, 14.36], [3.445, 6.658, 13.755], [10.081, 7.89, 16.885], [3.343, 2.476, 15.929], [5.984, 7.723, 14.048], [7.445, 4.989, 13.926], [10.072, 4.074, 17.066], [1.934, 4.532, 17.997], [8.848, 7.542, 15.211], [2.77, 5.192, 14.184], [6.965, 0.716, 15.782], [0.818, 0.76, 14.597], [2.303, 1.126, 13.632]]}, "structure_after_r2SCAN": {"cell_angstrom": [10.5, 10.5, 28.0], "elements": "O O O O O Si Si O Si Si Si O Si Si O O O Si O Si Si O O Si Si Si O O O O O Si O O O O O O O O Si O O O Si O O O O O O O O Si O O O Si Si O Si Si Si O Si O Si O O O O O Hf O O O Hf O Hf O O O O O O O Hf O O O Hf Hf O O O O Hf O O O O O O Hf Hf O Hf O Hf O O Hf O O Hf Hf O O Hf O Hf O Hf O Hf O Hf O O Hf O Hf O O Hf O O O O O O O Hf Hf O Be Be O O Be O O O Be Ti O O Ti Be O Be O", "tags": "101011000000111100101101001100010011001110100001010111001011010010110110211222221212112212212221212111111112222111222112211211122212121221211211111111111111111111", "positions_angstrom": [[8.811, 7.614, 10.797], [6.463, 9.793, 5.361], [8.76, 5.528, 12.366], [7.145, 3.904, 5.742], [6.072, 5.117, 16.204], [9.147, 0.909, 9.074], [5.062, 9.721, 6.199], [4.737, 3.018, 6.285], [2.286, 0.317, 6.279], [1.471, 7.931, 7.548], [6.609, 5.971, 8.634], [3.157, 4.156, 8.015], [2.044, 7.245, 10.43], [8.427, 6.044, 10.868], [1.437, 8.037, 9.166], [5.877, 9.214, 14.493], [5.326, 6.929, 8.26], [5.747, 4.28, 6.477], [3.807, 4.172, 13.209], [3.699, 2.698, 7.475], [8.209, 9.111, 10.821], [5.136, 3.07, 11.173], [3.79, 0.089, 5.643], [6.226, 6.325, 17.278], [8.681, 3.822, 6.31], [6.807, 9.943, 8.629], [9.305, 10.097, 10.06], [1.602, 10.123, 12.223], [4.597, 8.189, 6.09], [6.177, 4.528, 8.028], [0.676, 4.201, 8.654], [4.04, 2.26, 10.256], [8.748, 3.639, 7.93], [8.982, 10.395, 5.422], [8.157, 3.865, 14.718], [6.94, 5.876, 10.209], [1.889, 9.407, 6.991], [8.011, 6.479, 7.914], [9.659, 2.263, 9.842], [7.522, 0.924, 8.834], [2.153, 4.308, 9.281], [4.516, 2.015, 8.694], [9.53, 1.176, 13.377], [9.978, 0.842, 7.638], [9.97, 1.032, 6.022], [5.452, 10.163, 7.738], [8.366, 7.775, 5.599], [2.628, 3.093, 10.258], [2.732, 6.909, 7.296], [10.015, 9.064, 13.362], [0.962, 0.732, 5.415], [1.049, 7.568, 11.661], [3.714, 0.813, 10.939], [1.044, 8.691, 12.836], [9.45, 2.54, 5.663], [2.49, 1.681, 7.152], [3.538, 7.704, 10.882], [7.912, 9.303, 5.94], [4.41, 7.871, 12.237], [6.8, 9.152, 9.996], [9.066, 6.73, 6.654], [5.286, 3.753, 12.65], [4.341, 6.862, 6.95], [4.889, 5.607, 6.045], [3.09, 10.774, 12.321], [9.337, 5.275, 5.972], [9.728, 3.751, 9.181], [5.965, 7.883, 12.105], [0.046, 7.358, 6.984], [2.221, 5.676, 10.117], [9.365, 5.012, 10.082], [7.828, 9.237, 7.574], [10.491, 9.965, 20.638], [10.09, 2.911, 18.611], [4.569, 3.104, 18.486], [1.104, 1.215, 20.359], [7.823, 8.215, 21.729], [6.671, 2.965, 22.168], [5.232, 2.963, 20.649], [3.863, 9.956, 22.111], [8.277, 8.736, 16.086], [1.419, 6.465, 22.174], [10.338, 6.499, 18.358], [6.672, 6.468, 22.168], [5.727, 1.373, 16.92], [2.174, 1.705, 17.348], [7.824, 4.716, 21.734], [3.862, 6.46, 22.122], [5.186, 9.954, 18.617], [1.105, 4.713, 20.362], [10.488, 2.965, 20.641], [3.577, 8.804, 14.898], [3.826, 1.213, 20.163], [6.352, 4.713, 20.352], [3.863, 2.956, 22.127], [1.729, 8.079, 14.132], [10.49, 6.465, 20.637], [7.87, 3.185, 17.395], [1.42, 2.962, 22.178], [7.717, 7.329, 14.016], [2.947, 7.607, 16.475], [6.274, 5.0, 12.854], [10.263, 9.992, 18.546], [2.103, 3.49, 16.302], [9.267, 4.654, 18.004], [5.029, 6.26, 18.464], [1.169, 10.347, 17.024], [6.353, 8.211, 20.343], [5.234, 6.461, 20.648], [3.829, 8.201, 20.163], [9.11, 2.969, 22.106], [9.114, 8.364, 17.968], [2.082, 10.334, 15.217], [9.945, 6.373, 15.107], [2.572, 8.21, 21.748], [2.57, 4.71, 21.754], [9.079, 4.715, 20.149], [4.333, 9.873, 16.401], [6.275, 2.97, 15.91], [9.079, 1.219, 20.149], [7.82, 1.216, 21.732], [7.777, 6.334, 17.829], [4.02, 1.133, 18.015], [9.11, 9.966, 22.099], [4.074, 8.371, 18.026], [2.605, 9.808, 18.268], [9.413, 2.222, 14.899], [3.827, 4.703, 20.17], [1.42, 9.963, 22.175], [5.236, 9.961, 20.64], [5.847, 7.875, 16.875], [2.572, 1.211, 21.75], [10.029, 1.078, 16.536], [1.107, 8.216, 20.354], [8.733, 1.36, 18.032], [6.672, 9.965, 22.162], [9.111, 6.469, 22.101], [1.026, 2.435, 14.843], [9.081, 8.213, 20.146], [7.77, 10.074, 18.016], [3.897, 9.415, 12.81], [6.35, 1.215, 20.347], [1.195, 6.391, 16.36], [6.457, 9.977, 16.294], [7.952, 9.705, 12.289], [3.795, 4.505, 18.575], [9.17, 10.324, 12.954], [2.231, 5.308, 14.996], [5.649, 2.653, 13.815], [3.981, 2.669, 14.108], [3.937, 6.953, 13.528], [10.745, 8.411, 16.543], [3.938, 2.953, 15.631], [6.712, 8.513, 13.329], [7.746, 5.446, 13.808], [10.702, 4.486, 16.605], [2.597, 4.931, 17.643], [9.333, 7.97, 14.829], [3.301, 5.509, 13.885], [7.692, 1.26, 15.56], [1.833, 1.199, 14.47], [3.133, 1.421, 13.458]]}, "run_times": ["melt and quench of 2 cells with the learned potential PET-MAD, 64 runs (162 atoms): 3,351 to 7,059 s each on 4 vCPUs (AMD EPYC).", "r²SCAN relaxation, 128 runs (162 atoms): 124 to 1,234 s each on 16 vCPUs (AMD EPYC, Intel Xeon).", "HSE06 single point, 4 runs (162 atoms): 381 to 1,154 s each on 16 vCPUs (AMD EPYC, Intel Xeon)."]}